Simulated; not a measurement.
{"formula": "BaSrAu2Ga2", "space_group": "P-3m1", "property": "Bader charges", "method": {"name": "r²SCAN, with Bader's analysis of the density", "program": "our DFT code", "known_error": "In our tests on over 100 crystals, our DFT code's and VASP's mean charges of an element differed by 0.01 e in the median, and by about 0.3 e at most, in perchlorates, where our DFT code's match a calculation with all the electrons."}, "notes": ["A Bader charge is not an oxidation state: in a salt it's usually smaller, and in an alloy it also counts how the atoms share the space.", "Our own script averages the atoms' charges, and gives any maximum of the density on a bond between two like atoms of a non-metal or metalloid to those atoms.", "Electrons between the atoms, as in an electride, count as an atom's unless the density has a maximum there.", "The values leave out spin–orbit coupling."], "structure": {"cell": {"a": 4.549, "c": 8.971}, "sites": [["Ba", "1a", 0, 0, 0], ["Sr", "1b", 0, 0, 0.5], ["Au", "2d", "1/3", "2/3", 0.2674], ["Ga", "2d", "1/3", "2/3", 0.7354]], "relaxed_in": "r²SCAN", "starting_structure": "a calculated one from the Alexandria database"}, "values": {"mean_charges_e": {"Ba": 1.27, "Sr": 1.42, "Au": -1.26, "Ga": -0.08}, "mean_basin_volumes_Å3": {"Ba": 28.4, "Sr": 19.3, "Au": 33.0, "Ga": 23.5}}, "ground_state": {"method": "r²SCAN", "program": "our DFT code", "energy_above_hull_meV_per_atom": 56, "magnetic_order": "none"}, "run_times": {"this_property": ["Our DFT code, r²SCAN single point with Bader charges (6 atoms, 726 k-points): 12 s on 4 vCPUs (AMD EPYC)."]}}